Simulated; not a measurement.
{"formula": "Cs2SnGeBr6", "space_group": "Fm-3m", "property": "Bader charges", "method": {"name": "r²SCAN+rVV10, with Bader's analysis of the density", "program": "our DFT code", "known_error": "In our tests on over 100 crystals, our DFT code's and VASP's mean charges of an element differed by 0.01 e in the median, and by about 0.3 e at most, in perchlorates, where our DFT code's match a calculation with all the electrons."}, "notes": ["A Bader charge is not an oxidation state: in a salt it's usually smaller, and in an alloy it also counts how the atoms share the space.", "Our own script averages the atoms' charges, and gives any maximum of the density on a bond between two like atoms of a non-metal or metalloid to those atoms.", "The values leave out spin–orbit coupling.", "The remaining notes are on the crystal's structure and ground state.", "With spin–orbit coupling a gap in r²SCAN+rVV10 is usually too narrow, so it needn't be nearer the real one than the gap without."], "caution": "The crystal's structure or ground state is in some doubt; see the notes after the results.", "structure": {"cell": {"a": 11.257}, "sites": [["Cs", "8c", 0.25, 0.25, 0.25], ["Sn", "4a", 0, 0, 0], ["Ge", "4b", 0.5, 0.5, 0.5], ["Br", "24e", 0.256, 0, 0]], "relaxed_in": "r²SCAN+rVV10", "starting_structure": "a calculated one from the Alexandria database"}, "values": {"mean_charges_e": {"Cs": 0.88, "Sn": 1.19, "Ge": 0.99, "Br": -0.65}, "mean_basin_volumes_Å3": {"Cs": 41.3, "Sn": 21.6, "Ge": 16.8, "Br": 39.2}}, "ground_state": {"method": "r²SCAN+rVV10", "program": "our DFT code", "energy_above_hull_meV_per_atom": 20, "magnetic_order": "none"}, "notes_on_the_results": {"notes": ["The remaining notes are on the crystal's structure and ground state.", "In r²SCAN+rVV10, a gap as narrow as this crystal's is often half the real one, or less."]}, "run_times": {"this_property": ["Our DFT code, r²SCAN+rVV10 single point with Bader charges (10 atoms, 5×5×5 k-mesh): 39 s on 4 vCPUs (Intel Xeon)."]}}